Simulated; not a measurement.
{"formula": "Te", "space_group": "C2/m", "property": "phonon-limited electrical resistivity", "method": {"name": "An attempt at harmonic phonons and their coupling to the electrons by linear response in PBEsol, with spin–orbit coupling", "program": "dft", "known_error": "In our tests on 16 heavy metals it gave 0.6 to 1.3 times the measured resistivities, and typically 0.85 times."}, "notes": ["The second relaxation and the linear response have no dispersion forces.", "The second relaxation has no spin–orbit coupling.", "It's in PBEsol since the DFT code's linear response in r²SCAN doesn't take spin–orbit coupling."], "structure": {"cell": {"a": 7.538, "b": 4.272, "c": 5.968, "beta": 90.81}, "sites": [["Te", "2a", 0, 0, 0], ["Te", "4i", 0.3119, 0, 0.3381]], "relaxed_in": "r²SCAN+rVV10", "starting_structure": "a calculated one from the Materials Project"}, "values": {"resistivity_300K_microohm_cm": null}, "ground_state": {"method": "r²SCAN+rVV10", "program": "dft", "energy_above_hull_meV_per_atom": 58, "magnetic_order": "none"}, "notes_on_the_results": {"notes": ["No value is given. In PBEsol it has an imaginary harmonic phonon, of 7.8i meV at Γ. The crystal may distort, or be held by its atoms' own motion, or the functional may be wrong. In that phonon, Te has 100% of the atoms' mean square displacement. That displacement is 100% along b. Of the mean square motion between Te and its nearest neighbours (Te), 32% is along the bonds and the rest across them. The run stops at the first phonon past about 2.5i meV, so any that it hadn't reached may be more strongly imaginary. For the linear response, the crystal was first relaxed again in PBEsol, where its volume is 2.7% smaller and its cell's proportions change by 2%.", "The remaining notes are on the crystal's structure and ground state.", "The crystal lies 58 meV per atom above another structure of this formula, a measured one (COD 9008580) in space group P3_221, whose strongest bonds, judged by their lengths, form chains.", "Spin–orbit coupling takes the ground state's density of states at the Fermi level from 0.16 to 0.20 per eV per atom."]}, "run_times": {"this_property": ["PBEsol single point (3 atoms, 96 k-points): 4 s on 4 vCPUs (AMD EPYC).", "PBEsol relaxation (3 atoms, 400 k-points, 10 steps): 21 s on 4 vCPUs (AMD EPYC).", "PBEsol relaxation (3 atoms, 2,560 k-points, 7 steps): 28 s on 16 vCPUs (AMD EPYC).", "PBEsol+SOC DFPT electron–phonon coupling with its ground state, Boltzmann resistivity and Eliashberg equations, stopped early after an imaginary phonon (3 atoms, 486 k-points, 18-point q-mesh): 1.8 min on 60 vCPUs (AMD EPYC).", "Together these used 1.9 vCPU-hours."]}}